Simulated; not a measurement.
{"material": "Si₀.₃₄₃₇₅Ge₀.₆₅₆₂₅/Si₀.₆₅₆₂₅Ge₀.₃₄₃₇₅ on Si₀.₅Ge₀.₅(001)", "family": "junctions of silicon, germanium and tin", "design": {"substrate": "Si0.5Ge0.5", "face": "001", "first": "Si0.34375Ge0.65625", "second": "Si0.65625Ge0.34375"}, "junction": "Si₀.₃₄₃₇₅Ge₀.₆₅₆₂₅/Si₀.₆₅₆₂₅Ge₀.₃₄₃₇₅ on Si₀.₅Ge₀.₅(001)", "substrate": "Si0.5Ge0.5", "face": "001", "method": "VASP. Each layer is strained to the substrate's lattice and relaxed in r²SCAN+rVV10. Its band edges are HSE06's, plus the shift that spin–orbit coupling gives the valence edge in r²SCAN. A superlattice of the two, relaxed in r²SCAN, lines them up. An alloy's conduction edge is the centre of its lowest unfolded valley. Its valence edge comes from the centre of its cell's three top levels, split again by the standard three-band formula, with its parents' calculated splitting under this strain and the cell's own strength of spin–orbit coupling.", "check_against_measurements": {"summary": "Against 19 measured junctions on (001), the barrier for holes missed by 0.10 eV on average, which passed narrowly. Most were measured by only one laboratory each, 17 have pure silicon as one side, and only three differ in tin, by up to 10%. The four barriers for electrons all join silicon to alloys with at most 35% germanium, so those in germanium-rich or tin alloys are unchecked, as are junctions of germanium with its tin alloys, the (110) face and the gaps.", "properties": {"barrier for holes": {"bar": "met", "least_change_taken_as_resolved": "0.2 eV"}, "barrier for electrons": {"bar": "missed, with only four measured junctions against the six needed, though those were 0.05 eV off on average", "least_change_taken_as_resolved": "0.2 eV"}}}, "limits": "The atoms are at rest and the interfaces abrupt. Each layer is taken as coherent and uniform, whether or not it could be grown so. This method's gaps are mostly too small, by up to about 0.3 eV in cubic III–V compounds, 0.5 in cubic II–VI ones and 0.9 in ZnO, so it can close a narrow gap that is really open. Against the centre of the top levels in cells of 256 atoms, in r²SCAN without spin–orbit coupling, an alloy's valence edge was mostly within 0.04 eV, but up to 0.12 too low in alloys of very unlike anions, whose highest, partly localised level lay up to 0.18 above it. The small cell also mixes the valleys, so the conduction edge can lie 0.3 eV above the cell's lowest level, and is then uncertain by about 0.1.", "definition": "A barrier is the step in energy that a carrier meets in passing from the first layer into the second, as the mean of the superlattice's two interfaces. For electrons it is the second layer's conduction edge less the first's, and for holes the first layer's valence edge less the second's.", "barriers_eV": {"HSE06": {"electrons": -0.255, "holes": 0.216}, "HSE06 with spin–orbit coupling": {"electrons": -0.255, "holes": 0.26}}, "alignment_as_calculated": "of type II, with electrons in the second layer and holes in the first, whose edges lie 0.66 eV apart", "first_layer": {"material": "Si0.34375Ge0.65625", "cell": "one special quasirandom structure of 32 atoms", "unstrained_a_by_Vegards_law_A": 5.575, "mean_strain_in_plane_percent": -0.61, "strain_along_growth_axis_percent": 0.22, "mean_tensile_stress_in_plane_GPa": -0.8, "mean_bond_lengths_A": {"Ge–Ge": 2.432, "Si–Ge": 2.395, "Si–Si": 2.357}, "band_gap_eV": {"HSE06": 0.982, "HSE06 with spin–orbit coupling": 0.911}, "HSE06_valleys_above_conduction_edge_eV": {"Δ": [0.0, 0.0, 0.05], "X": [0.13, 0.11, 0.15], "L": [0.28, 0.26, 0.24, 0.27], "Γ": [1.07]}, "splitting_of_top_two_valence_bands_from_its_parents_under_this_strain_eV": 0.051, "small_cells_own_highest_level_above_the_valence_edge_eV": -0.0, "structure_before_relaxing": {"cell_A": [[7.836, 0.0, 0.0], [0.0, 7.836, 0.0], [0.0, 0.0, 11.214]], "symbols": ["Ge", "Ge", "Ge", "Si", "Si", "Ge", "Ge", "Ge", "Ge", "Ge", "Si", "Ge", "Si", "Si", "Si", "Ge", "Ge", "Ge", "Ge", "Ge", "Si", "Si", "Ge", "Ge", "Ge", "Si", "Si", "Ge", "Ge", "Ge", "Si", "Ge"], "positions_A": [[0.0, 0.0, 0.701], [1.959, 0.0, 2.103], [1.959, 1.959, 3.504], [0.0, 1.959, 4.906], [0.0, 0.0, 6.308], [1.959, 0.0, 7.71], [1.959, 1.959, 9.112], [0.0, 1.959, 10.513], [0.0, 3.918, 0.701], [1.959, 3.918, 2.103], [1.959, 5.877, 3.504], [0.0, 5.877, 4.906], [0.0, 3.918, 6.308], [1.959, 3.918, 7.71], [1.959, 5.877, 9.112], [0.0, 5.877, 10.513], [3.918, 0.0, 0.701], [5.877, 0.0, 2.103], [5.877, 1.959, 3.504], [3.918, 1.959, 4.906], [3.918, 0.0, 6.308], [5.877, 0.0, 7.71], [5.877, 1.959, 9.112], [3.918, 1.959, 10.513], [3.918, 3.918, 0.701], [5.877, 3.918, 2.103], [5.877, 5.877, 3.504], [3.918, 5.877, 4.906], [3.918, 3.918, 6.308], [5.877, 3.918, 7.71], [5.877, 5.877, 9.112], [3.918, 5.877, 10.513]]}, "structure_after_relaxing": {"cell_A": [[7.836, 0.0, 0.0], [0.0, 7.836, 0.0], [0.0, 0.0, 11.175]], "symbols": ["Ge", "Ge", "Ge", "Si", "Si", "Ge", "Ge", "Ge", "Ge", "Ge", "Si", "Ge", "Si", "Si", "Si", "Ge", "Ge", "Ge", "Ge", "Ge", "Si", "Si", "Ge", "Ge", "Ge", "Si", "Si", "Ge", "Ge", "Ge", "Si", "Ge"], "positions_A": [[0.004, -0.017, 0.692], [1.952, -0.028, 2.124], [1.929, 1.951, 3.538], [-0.004, 1.961, 4.949], [-0.027, 0.009, 6.28], [1.955, -0.026, 7.649], [1.955, 1.987, 9.047], [-0.005, 1.961, 10.478], [-0.031, 3.937, 0.716], [1.956, 3.945, 2.129], [1.955, 5.883, 3.517], [-0.003, 5.873, 4.895], [0.023, 3.908, 6.285], [1.929, 3.945, 7.67], [1.95, 5.853, 9.04], [-0.004, 5.877, 10.418], [3.914, -0.013, 0.697], [5.884, -0.027, 2.123], [5.908, 1.986, 3.516], [3.923, 1.936, 4.929], [3.946, -0.016, 6.3], [5.882, -0.027, 7.648], [5.88, 1.928, 9.041], [3.921, 1.965, 10.473], [3.949, 3.933, 0.721], [5.881, 3.945, 2.129], [5.882, 5.853, 3.496], [3.923, 5.9, 4.872], [3.892, 3.934, 6.307], [5.907, 3.944, 7.671], [5.884, 5.904, 9.034], [3.921, 5.872, 10.412]]}}, "second_layer": {"material": "Si0.65625Ge0.34375", "cell": "one special quasirandom structure of 32 atoms", "unstrained_a_by_Vegards_law_A": 5.507, "mean_strain_in_plane_percent": 0.62, "strain_along_growth_axis_percent": -0.67, "mean_tensile_stress_in_plane_GPa": 1.3, "mean_bond_lengths_A": {"Ge–Ge": 2.441, "Si–Ge": 2.399, "Si–Si": 2.365}, "band_gap_eV": {"HSE06": 0.943, "HSE06 with spin–orbit coupling": 0.916}, "HSE06_valleys_above_conduction_edge_eV": {"Δ": [0.14, 0.14, 0.0], "X": [0.24, 0.24, 0.13], "L": [0.68, 0.66, 0.66, 0.68], "Γ": [1.91]}, "splitting_of_top_two_valence_bands_from_its_parents_under_this_strain_eV": 0.061, "small_cells_own_highest_level_above_the_valence_edge_eV": 0.003, "structure_before_relaxing": {"cell_A": [[7.836, 0.0, 0.0], [0.0, 7.836, 0.0], [0.0, 0.0, 10.95]], "symbols": ["Si", "Si", "Si", "Ge", "Si", "Si", "Si", "Si", "Ge", "Ge", "Ge", "Si", "Ge", "Si", "Si", "Si", "Si", "Ge", "Ge", "Si", "Si", "Si", "Si", "Ge", "Ge", "Si", "Ge", "Si", "Si", "Si", "Ge", "Si"], "positions_A": [[0.0, 0.0, 0.684], [1.959, 0.0, 2.053], [1.959, 1.959, 3.422], [0.0, 1.959, 4.791], [0.0, 0.0, 6.16], [1.959, 0.0, 7.528], [1.959, 1.959, 8.897], [0.0, 1.959, 10.266], [0.0, 3.918, 0.684], [1.959, 3.918, 2.053], [1.959, 5.877, 3.422], [0.0, 5.877, 4.791], [0.0, 3.918, 6.16], [1.959, 3.918, 7.528], [1.959, 5.877, 8.897], [0.0, 5.877, 10.266], [3.918, 0.0, 0.684], [5.877, 0.0, 2.053], [5.877, 1.959, 3.422], [3.918, 1.959, 4.791], [3.918, 0.0, 6.16], [5.877, 0.0, 7.528], [5.877, 1.959, 8.897], [3.918, 1.959, 10.266], [3.918, 3.918, 0.684], [5.877, 3.918, 2.053], [5.877, 5.877, 3.422], [3.918, 5.877, 4.791], [3.918, 3.918, 6.16], [5.877, 3.918, 7.528], [5.877, 5.877, 8.897], [3.918, 5.877, 10.266]]}, "structure_after_relaxing": {"cell_A": [[7.836, 0.0, 0.0], [0.0, 7.836, 0.0], [0.0, 0.0, 10.941]], "symbols": ["Si", "Si", "Si", "Ge", "Si", "Si", "Si", "Si", "Ge", "Ge", "Ge", "Si", "Ge", "Si", "Si", "Si", "Si", "Ge", "Ge", "Si", "Si", "Si", "Si", "Ge", "Ge", "Si", "Ge", "Si", "Si", "Si", "Ge", "Si"], "positions_A": [[0.033, 0.007, 0.651], [1.964, 0.021, 2.031], [1.988, 1.923, 3.423], [0.03, 1.929, 4.795], [0.003, -0.021, 6.184], [1.959, -0.007, 7.522], [1.938, 1.952, 8.858], [0.001, 1.934, 10.214], [-0.019, 3.911, 0.653], [1.959, 3.897, 2.081], [1.96, 5.916, 3.453], [0.0, 5.906, 4.822], [0.011, 3.941, 6.186], [1.983, 3.925, 7.554], [1.965, 5.885, 8.886], [0.028, 5.902, 10.242], [3.886, -0.02, 0.668], [5.874, -0.009, 2.001], [5.847, 1.973, 3.422], [3.889, 1.954, 4.816], [3.914, 0.006, 6.169], [5.877, 0.021, 7.495], [5.898, 1.944, 8.857], [3.918, 1.929, 10.219], [3.936, 3.941, 0.669], [5.877, 3.926, 2.052], [5.877, 5.863, 3.452], [3.918, 5.881, 4.844], [3.906, 3.911, 6.171], [5.853, 3.897, 7.527], [5.87, 5.893, 8.885], [3.889, 5.907, 10.247]]}}, "superlattice_before_relaxing": {"cell_A": [[7.836, 0.0, 0.0], [0.0, 7.836, 0.0], [0.0, 0.0, 33.173]], "symbols": ["Ge", "Ge", "Ge", "Si", "Si", "Ge", "Ge", "Ge", "Ge", "Ge", "Si", "Ge", "Si", "Si", "Si", "Ge", "Ge", "Ge", "Ge", "Ge", "Si", "Si", "Ge", "Ge", "Ge", "Si", "Si", "Ge", "Ge", "Ge", "Si", "Ge", "Ge", "Ge", "Ge", "Si", "Ge", "Ge", "Si", "Ge", "Ge", "Ge", "Ge", "Ge", "Ge", "Si", "Si", "Ge", "Si", "Si", "Si", "Ge", "Si", "Si", "Si", "Si", "Ge", "Ge", "Ge", "Si", "Ge", "Si", "Si", "Si", "Si", "Ge", "Ge", "Si", "Si", "Si", "Si", "Ge", "Ge", "Si", "Ge", "Si", "Si", "Si", "Ge", "Si", "Si", "Si", "Si", "Ge", "Ge", "Ge", "Ge", "Si", "Si", "Ge", "Ge", "Si", "Ge", "Si", "Ge", "Si"], "positions_A": [[0.004, 7.819, 0.692], [1.952, 7.808, 2.124], [1.929, 1.951, 3.538], [7.832, 1.961, 4.949], [7.809, 0.009, 6.28], [1.955, 7.81, 7.649], [1.955, 1.987, 9.047], [7.832, 1.961, 10.478], [7.806, 3.937, 0.716], [1.956, 3.945, 2.129], [1.955, 5.883, 3.517], [7.833, 5.873, 4.895], [0.023, 3.908, 6.285], [1.929, 3.945, 7.67], [1.95, 5.853, 9.04], [7.832, 5.877, 10.418], [3.914, 7.823, 0.697], [5.884, 7.809, 2.123], [5.908, 1.986, 3.516], [3.923, 1.936, 4.929], [3.946, 7.82, 6.3], [5.882, 7.809, 7.648], [5.88, 1.928, 9.041], [3.921, 1.965, 10.473], [3.949, 3.933, 0.721], [5.881, 3.945, 2.129], [5.882, 5.853, 3.496], [3.923, 5.9, 4.872], [3.892, 3.934, 6.307], [5.907, 3.944, 7.671], [5.884, 5.904, 9.034], [3.921, 5.872, 10.412], [0.004, 7.819, 11.866], [1.952, 7.808, 13.298], [1.929, 1.951, 14.713], [7.832, 1.961, 16.123], [7.806, 3.937, 11.89], [1.956, 3.945, 13.303], [1.955, 5.883, 14.692], [7.833, 5.873, 16.069], [3.914, 7.823, 11.871], [5.884, 7.809, 13.297], [5.908, 1.986, 14.691], [3.923, 1.936, 16.103], [3.949, 3.933, 11.896], [5.881, 3.945, 13.304], [5.882, 5.853, 14.67], [3.923, 5.9, 16.046], [0.033, 0.007, 17.413], [1.964, 0.021, 18.792], [1.988, 1.923, 20.185], [0.03, 1.929, 21.557], [0.003, 7.815, 22.946], [1.959, 7.829, 24.283], [1.938, 1.952, 25.62], [0.001, 1.934, 26.976], [7.818, 3.911, 17.414], [1.959, 3.897, 18.843], [1.96, 5.916, 20.215], [0.0, 5.906, 21.584], [0.011, 3.941, 22.948], [1.983, 3.925, 24.316], [1.965, 5.885, 25.648], [0.028, 5.902, 27.004], [3.886, 7.816, 17.429], [5.874, 7.827, 18.762], [5.847, 1.973, 20.184], [3.889, 1.954, 21.578], [3.914, 0.006, 22.931], [5.877, 0.021, 24.257], [5.898, 1.944, 25.619], [3.918, 1.929, 26.981], [3.936, 3.941, 17.431], [5.877, 3.926, 18.814], [5.877, 5.863, 20.214], [3.918, 5.881, 21.605], [3.906, 3.911, 22.933], [5.853, 3.897, 24.289], [5.87, 5.893, 25.647], [3.889, 5.907, 27.009], [0.033, 0.007, 28.354], [1.964, 0.021, 29.733], [1.988, 1.923, 31.126], [0.03, 1.929, 32.497], [7.818, 3.911, 28.355], [1.959, 3.897, 29.783], [1.96, 5.916, 31.155], [0.0, 5.906, 32.525], [3.886, 7.816, 28.37], [5.874, 7.827, 29.703], [5.847, 1.973, 31.124], [3.889, 1.954, 32.518], [3.936, 3.941, 28.371], [5.877, 3.926, 29.755], [5.877, 5.863, 31.154], [3.918, 5.881, 32.546]]}, "superlattice_after_relaxing": {"cell_A": [[7.836, 0.0, 0.0], [0.0, 7.836, 0.0], [0.0, 0.0, 33.173]], "symbols": ["Ge", "Ge", "Ge", "Si", "Si", "Ge", "Ge", "Ge", "Ge", "Ge", "Si", "Ge", "Si", "Si", "Si", "Ge", "Ge", "Ge", "Ge", "Ge", "Si", "Si", "Ge", "Ge", "Ge", "Si", "Si", "Ge", "Ge", "Ge", "Si", "Ge", "Ge", "Ge", "Ge", "Si", "Ge", "Ge", "Si", "Ge", "Ge", "Ge", "Ge", "Ge", "Ge", "Si", "Si", "Ge", "Si", "Si", "Si", "Ge", "Si", "Si", "Si", "Si", "Ge", "Ge", "Ge", "Si", "Ge", "Si", "Si", "Si", "Si", "Ge", "Ge", "Si", "Si", "Si", "Si", "Ge", "Ge", "Si", "Ge", "Si", "Si", "Si", "Ge", "Si", "Si", "Si", "Si", "Ge", "Ge", "Ge", "Ge", "Si", "Si", "Ge", "Ge", "Si", "Ge", "Si", "Ge", "Si"], "positions_A": [[-0.007, 7.808, 0.708], [1.954, 7.811, 2.127], [1.928, 1.946, 3.551], [7.832, 1.962, 4.956], [7.807, 0.006, 6.276], [1.954, 7.808, 7.643], [1.953, 1.988, 9.039], [7.83, 1.96, 10.47], [7.821, 3.945, 0.733], [1.961, 3.941, 2.153], [1.96, 5.887, 3.522], [7.83, 5.872, 4.888], [0.024, 3.91, 6.282], [1.927, 3.946, 7.665], [1.949, 5.851, 9.03], [7.832, 5.877, 10.406], [3.924, 7.838, 0.701], [5.881, 7.819, 2.143], [5.909, 1.992, 3.528], [3.923, 1.935, 4.936], [3.948, 7.818, 6.3], [5.883, 7.808, 7.644], [5.881, 1.927, 9.032], [3.922, 1.967, 10.461], [3.934, 3.915, 0.715], [5.876, 3.935, 2.123], [5.877, 5.846, 3.49], [3.925, 5.899, 4.875], [3.891, 3.934, 6.308], [5.908, 3.944, 7.666], [5.885, 5.905, 9.025], [3.921, 5.87, 10.398], [0.008, 7.817, 11.855], [1.956, 7.806, 13.29], [1.932, 1.962, 14.69], [7.831, 1.938, 16.083], [7.799, 3.939, 11.878], [1.954, 3.948, 13.279], [1.956, 5.874, 14.676], [7.837, 5.9, 16.052], [3.909, 7.82, 11.851], [5.879, 7.804, 13.269], [5.905, 1.97, 14.665], [3.924, 1.94, 16.081], [3.954, 3.935, 11.886], [5.882, 3.949, 13.303], [5.881, 5.867, 14.663], [3.917, 5.898, 16.036], [0.024, 0.022, 17.446], [1.967, 0.019, 18.804], [1.992, 1.92, 20.202], [0.033, 1.927, 21.574], [0.004, 7.815, 22.961], [1.959, 7.829, 24.292], [1.939, 1.952, 25.621], [0.003, 1.933, 26.97], [7.813, 3.896, 17.459], [1.96, 3.9, 18.87], [1.961, 5.92, 20.235], [0.002, 5.908, 21.603], [0.013, 3.941, 22.961], [1.984, 3.925, 24.325], [1.965, 5.886, 25.65], [0.03, 5.903, 27.002], [3.896, 7.827, 17.447], [5.871, 7.831, 18.793], [5.845, 1.973, 20.215], [3.887, 1.953, 21.6], [3.914, 0.006, 22.947], [5.877, 0.021, 24.265], [5.899, 1.944, 25.62], [3.917, 1.926, 26.977], [3.943, 3.931, 17.471], [5.877, 3.925, 18.852], [5.876, 5.866, 20.24], [3.917, 5.883, 21.625], [3.906, 3.912, 22.947], [5.853, 3.899, 24.298], [5.87, 5.895, 25.652], [3.887, 5.91, 27.008], [0.036, 0.008, 28.346], [1.959, 0.023, 29.735], [1.986, 1.931, 31.126], [0.02, 1.961, 32.489], [7.82, 3.909, 28.343], [1.96, 3.892, 29.767], [1.957, 5.906, 31.142], [-0.004, 5.874, 32.505], [3.884, 7.817, 28.372], [5.88, 7.828, 29.692], [5.85, 1.978, 31.103], [3.9, 1.957, 32.493], [3.935, 3.941, 28.358], [5.877, 3.924, 29.732], [5.881, 5.856, 31.13], [3.923, 5.877, 32.509]]}, "run_times": ["r²SCAN+rVV10 relaxation of a strained layer in VASP, 2 runs (32 atoms): 811 to 2,986 s each on 16 vCPUs (AMD EPYC, Intel Xeon).", "r²SCAN and HSE06 levels of a strained layer in VASP, 2 runs (32 atoms): 863 to 1,868 s each on 16 vCPUs (AMD EPYC, Intel Xeon).", "r²SCAN levels of a strained layer, without and with spin–orbit coupling, in VASP, 2 runs (32 atoms): 534 to 586 s each on 16 vCPUs (AMD EPYC).", "r²SCAN relaxation of the superlattice in VASP (96 atoms): 771 s on 60 vCPUs (AMD EPYC)."]}